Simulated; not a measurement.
{"formula": "La2Rh4CuGa3", "space_group": "P-4m2", "property": "electric field gradients and quadrupole couplings", "method": {"name": "r²SCAN", "program": "dft", "known_error": "In our tests on 74 crystals, 83 quadrupole couplings of various elements lay typically 10% from the measured ones, and within 25% four times in five, though small ones can be far off."}, "notes": ["The gradients are for atoms at rest. Vzz is the tensor's principal value of largest size. A coupling is the size of eQVzz/h, for the isotope's tabulated quadrupole moment Q (Stone, IAEA, INDC(NDS)-0833, 2021). A site's number counts its element's sites in the structure's order."], "values": {"sites": {"La": {"Vzz_1e21_V_per_m2": -0.5, "asymmetry": 0.05, "isotope": "139La", "quadrupole_coupling_size_MHz": 2.48, "highest_NQR_line_MHz": 0.531}, "Rh1": {"Vzz_1e21_V_per_m2": 10.3, "asymmetry": 0.0}, "Rh2": {"Vzz_1e21_V_per_m2": 10.2, "asymmetry": 0.0}, "Rh3": {"Vzz_1e21_V_per_m2": -6.31, "asymmetry": 0.73}, "Cu": {"Vzz_1e21_V_per_m2": -1.15, "asymmetry": 0.0, "Vzz_axis": "along c", "isotope": "63Cu", "quadrupole_coupling_size_MHz": 6.11, "highest_NQR_line_MHz": 3.06}, "Ga1": {"Vzz_1e21_V_per_m2": -1.74, "asymmetry": 0.0, "isotope": "69Ga", "quadrupole_coupling_size_MHz": 7.19, "highest_NQR_line_MHz": 3.6}, "Ga2": {"Vzz_1e21_V_per_m2": -4.13, "asymmetry": 0.02, "isotope": "69Ga", "quadrupole_coupling_size_MHz": 17.1, "highest_NQR_line_MHz": 8.53}}}, "structure": {"cell": {"a": 4.279, "c": 10.112}, "sites": [["La", "2g", 0, 0.5, 0.2473], ["Rh", "1a", 0, 0, 0], ["Rh", "1b", 0.5, 0.5, 0], ["Rh", "2g", 0, 0.5, 0.6316], ["Cu", "1c", 0.5, 0.5, 0.5], ["Ga", "1d", 0, 0, 0.5], ["Ga", "2g", 0, 0.5, 0.8775]], "relaxed_in": "r²SCAN", "starting_structure": "a calculated one from the Alexandria database"}, "ground_state": {"method": "r²SCAN", "program": "dft", "energy_above_hull_meV_per_atom": 41, "magnetic_order": "none"}, "notes_on_the_results": {"notes": ["By Löwdin's projections, Cu's d orbitals hold 9.71 electrons, and dxy + dx²−y² − (dxz + dyz)/2 − dz² is −0.02, with z along the axis of Vzz. These counts move charge from anions to cations, so they compare only between sites with like neighbours, and to about 0.03 electron. A positive imbalance makes Vzz more positive, but uneven p orbitals, which aren't counted, often outweigh it.", "At La, Rh1, Rh2, Rh3, Ga1 and Ga2, a coarser mesh of k-points may change the gradient by up to a quarter, or by 0.04 × 10²¹ V/m² where it is small."]}, "run_times": {"this_property": ["r²SCAN single point with electric field gradients (10 atoms, 2,250 k-points): 37 s on 16 vCPUs (AMD EPYC).", "r²SCAN single point with electric field gradients (10 atoms, 968 k-points): 71 s on 4 vCPUs (AMD EPYC).", "r²SCAN single point (10 atoms, 486 k-points): 76 s on 4 vCPUs (AMD EPYC).", "Together these used 20 vCPU-minutes."]}}